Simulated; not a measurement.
{"formula": "Ag4Bi2O5", "space_group": "Pnna", "property": "spin–orbit splittings at the band edges", "method": {"name": "r²SCAN with spin–orbit coupling", "program": "dft", "known_error": "In our tests on 11 semiconductors with no atom heavier than tellurium, r²SCAN's split-off energies were typically 5% under the measured ones (in Carrier and Wei, arXiv:cond-mat/0403409), while its gaps are usually too narrow, and its spin splittings have had only one test against measurement (Sakano et al., arXiv:1205.3005)."}, "notes": ["The bands, and so the gap, were made self-consistent with spin–orbit coupling, with no atom moved.", "The crystal has an inversion, which with time reversal keeps every level twofold, so no band's spins are split.", "Coordinates of k are in the reciprocal axes of the conventional cell.", "The remaining notes are on the crystal's structure and ground state.", "r²SCAN puts Cu's and Ag's filled d levels too high, so such a compound's gap is typically 0.8 to 1.5 eV too narrow, and can close."], "values": {"r²SCAN_gap_without_the_coupling_eV": 2.03, "r²SCAN_gap_with_the_coupling_eV": 1.94, "valence_top_at": "zone-boundary point k = (0, 0.5, 0.5)", "conduction_bottom_at": "near k = (0.5, 0.37, 0.5)", "valence_spin_splitting_meV": 0, "valence_spin_splitting_coefficient_α_eV_Å": 0, "conduction_spin_splitting_meV": 0, "conduction_spin_splitting_coefficient_α_eV_Å": 0}, "structure": {"cell": {"a": 14.286, "b": 5.837, "c": 8.73}, "sites": [["Ag", "4c", 0.25, 0, 0.063], ["Ag", "4d", 0.748, 0.25, 0.25], ["Ag", "8e", 0.0794, 0.5111, 0.6427], ["Bi", "8e", 0.1115, 0.5039, 0.0845], ["O", "4c", 0.25, 0, 0.5631], ["O", "8e", 0.0443, 0.0537, 0.6271], ["O", "8e", 0.115, 0.636, 0.4186]], "relaxed_in": "r²SCAN", "starting_structure": "a measured one from the Crystallography Open Database"}, "ground_state": {"method": "r²SCAN", "program": "dft", "energy_above_hull_meV_per_atom": 6, "magnetic_order": "none"}, "notes_on_the_results": {"notes": ["Without the coupling, neither edge is a threefold level that lies clear of the other bands, so no split-off energy is given."]}, "run_times": {"this_property": ["r²SCAN+SOC single point with band energies (44 atoms, 12 k-points, with a search for the band edges over many further k-points): 1.9 h on 16 vCPUs (AMD EPYC)."]}}